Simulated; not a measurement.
{"formula": "Li3Ca2TaSe6", "space_group": "C2/m", "property": "orbital make-up of the electronic states", "method": {"name": "r²SCAN, with Löwdin's projections of the states", "program": "our DFT code", "known_error": "In our tests on 61 crystals, our DFT code and VASP agreed within 0.05 eV on a centre and 1 point on a share nine times in ten, but another choice of orbitals often changes a share by 10 to 60% of itself, and typically moves a centre by 0.1 eV, or by 0.3 for an early metal's d and 0.7 for a metal's p."}, "notes": ["Our DFT code projects the states on free atoms' orbitals, made orthogonal by Löwdin's method, and our own script averages over energy, so counts and shares are approximate.", "A shell's centre is the mean energy of the middle 80% of its filled states, over all its element's atoms, and its marks are the means around their 10% and 90% points. Its count includes its share of the bonds, so a formally empty shell has one too.", "Energies are from the valence-band top, and states are counted down to −17 eV. A shell may have gaps between its marks, so its centre is a mean and needn't be a level. Weight in a distant band can pull a mark far out, and the centre too.", "The shares of the highest filled and the lowest empty state are means over any states that are degenerate with them. Those within 0.3 eV can differ, since a flatter band nearby can outweigh that state.", "The rest of the states lies in shells that aren't named, such as most elements' outer s, or in no orbital, as between the atoms. Most metals' empty p shells aren't projected on, so their neighbours' counts and shares take in part of that weight.", "The empty d shell of Ca is projected on for the shares, and not for the counts.", "The d shell of Ca is wide enough to take in part of the neighbours' states, so its weight in the filled states can be too high.", "These states are calculated without spin–orbit coupling, which would split Se 4p and Ta 5d.", "The remaining notes are on the crystal's structure and ground state.", "The gap in r²SCAN is typically 20 to 30% too narrow, by our tests.", "With spin–orbit coupling a gap in r²SCAN is usually too narrow, so it needn't be nearer the real one than the gap without."], "values": {"filled_shells": {"Ta 5d": {"electrons_per_atom": 3.4, "centre_eV": null, "lower_mark_eV": null, "upper_mark_eV": -2.0}, "Se 4p": {"electrons_per_atom": 5.0, "centre_eV": -2.01, "lower_mark_eV": -3.6, "upper_mark_eV": -0.7}}, "shares_within_0.3_eV_of_the_valence_band_top_percent": {"Se 4p": 95, "Ta 5d": 1, "Ca 3d": 1, "the rest": 2}, "shares_within_0.3_eV_of_the_conduction_band_bottom_percent": {"Ta 5d": 71, "Se 4p": 17, "Ca 3d": 4, "the rest": 8}, "shares_of_the_highest_filled_state_percent": {"Se 4p": 98, "the rest": 2}, "shares_of_the_lowest_empty_state_percent": {"Ta 5d": 73, "Se 4p": 11, "Ca 3d": 5, "the rest": 10}}, "structure": {"cell": {"a": 6.947, "b": 12.173, "c": 6.746, "beta": 109.41}, "sites": [["Li", "2a", 0, 0, 0], ["Li", "4g", 0, 0.3545, 0], ["Ca", "4h", 0, 0.1695, 0.5], ["Ta", "2d", 0, 0.5, 0.5], ["Se", "4i", 0.2718, 0, 0.7376], ["Se", "8j", 0.2293, 0.3508, 0.7477]], "relaxed_in": "r²SCAN", "starting_structure": "a calculated one from the Alexandria database"}, "ground_state": {"method": "r²SCAN", "program": "our DFT code", "energy_above_hull_meV_per_atom": 38, "magnetic_order": "none"}, "notes_on_the_results": {"notes": ["Part of Ta 5d lies far down, among the s bands, which pull its lower mark down to −8.5 eV, and can pull its centre too, which comes out at −3.23 eV, so neither is given as a value."]}, "run_times": {"this_property": ["Our DFT code, r²SCAN single point with density of states, 2 runs (12 atoms, 100 k-points, 900-point k-mesh for the density of states): 38 to 41 s each on 16 vCPUs (Intel Xeon).", "Of these, the runs added for the analysis of the shells (methods run: r²SCAN) used 11 vCPU-minutes.", "Of these, the runs added for the analysis of the band edges (methods run: r²SCAN) used 10 vCPU-minutes.", "A calculation may also rest on runs that weren't added for it."]}}